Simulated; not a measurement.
{"formula": "La2Cu4InGe3", "space_group": "P-4m2", "property": "relaxed structure and formation energy", "method": {"name": "r²SCAN", "program": "dft", "known_error": "On alloys and other crystals with few anions or none in our tests, it missed measured formation enthalpies by 0.05 eV per atom and volumes by 1.5% on average. Its competing phases and elements may have used any of our builds. Put on one zero, their energies agreed within 0.13 meV per atom in nine of ten, but about one magnetic run in fifty ended in another state."}, "notes": ["A learned potential took the relaxation's first steps, and DFT finished it. No distortion of lower symmetry was looked for, except any that an order of spins or orbitals brings, so the crystal may be unstable against one.", "The hull is built from a list of measured and predicted phases of these elements, in the same method. Most of those were relaxed by a learned potential and then loosely by DFT, which in a few left the potential's cell as it was.", "In our tests the cohesive energies of 22 transition metals missed by 0.4 eV per atom on average, and a compound carries its elements' errors in proportion.", "The states at the Fermi level are averaged over about 0.1 eV.", "A label such as Cu1 counts that element's sites, in the structure's order.", "The formation energy is relative to double hcp La, fcc Cu, tetragonal In and diamond Ge.", "Our list of phases has no other structure of this formula, so none was compared."], "values": {"formation_energy_eV_per_atom": -0.538, "energy_above_hull_meV_per_atom": 19, "cohesive_energy_eV_per_atom": 4.29, "band_gap_eV": 0.0, "states_at_fermi_level_per_eV_per_atom": 0.36, "unenhanced_sommerfeld_coefficient_mJ_per_K2_per_mol_of_atoms": 0.84, "density_g_per_cm3": 7.63, "volume_Å3_per_atom": 18.83, "magnetic_order": "none", "dimensions_of_bonding": 3, "is_polar": false, "nearest_neighbours_Å": {"Cu–Ge": 2.41, "Cu–In": 2.6, "La–Ge": 3.22}, "neighbours": {"La": "6 Ge (4 at 3.22 and 2 at 3.49 Å), 8 Cu (4 at 3.23 and 4 at 3.27 Å) and 2 In at 3.49 Å [1 more Ge at 3.72 Å]", "Cu1 and Cu2": "4 Ge at 2.49 Å, 4 Cu at 3.01 Å and 4 La at 3.23 Å", "Cu3": "3 Ge (1 at 2.41 and 2 at 2.60 Å), 2 In at 2.60 Å and 4 La at 3.27 Å", "In": "4 Cu at 2.60 Å, 4 Ge at 3.01 Å and 4 La at 3.49 Å [distorted cuboctahedron]", "Ge1": "4 Cu at 2.60 Å, 4 In at 3.01 Å and 4 La at 3.49 Å [distorted cuboctahedron]", "Ge2": "5 Cu (1 at 2.41 and 4 at 2.49 Å) and 4 La at 3.22 Å [1 more La at 3.72 Å]"}, "shortest_distances_of_other_pairs_Å": {"Ge–Ge": 3.97}, "lowest_mixture_of_other_formulas": [{"formula": "LaCu2Ge2", "space_group": "I4/mmm", "share_of_atoms": 0.583, "formation_energy_eV_per_atom": -0.601, "structure_is_from": "the Materials Project"}, {"formula": "La3Cu4Ge4", "space_group": "Immm", "share_of_atoms": 0.183, "formation_energy_eV_per_atom": -0.681, "structure_is_from": "OQMD"}, {"formula": "LaCuIn3", "space_group": "I4mm", "share_of_atoms": 0.167, "formation_energy_eV_per_atom": -0.489, "structure_is_by_analogy": true}, {"formula": "Cu", "share_of_atoms": 0.067}], "energy_above_that_mixture_meV_per_atom": 19}, "structure": {"cell": {"a": 4.258, "c": 10.384}, "sites": [["La", "2g", 0, 0.5, 0.2343], ["Cu", "1a", 0, 0, 0], ["Cu", "1b", 0.5, 0.5, 0], ["Cu", "2g", 0, 0.5, 0.6432], ["In", "1c", 0.5, 0.5, 0.5], ["Ge", "1d", 0, 0, 0.5], ["Ge", "2g", 0, 0.5, 0.8757]], "relaxed_in": "r²SCAN", "before_relaxation": {"source": "a calculated one from the Alexandria database", "space_group": "P-4m2", "cell": {"a": 4.282, "c": 10.487}, "sites": [["La", "2g", 0, 0.5, 0.2329], ["Cu", "1a", 0, 0, 0], ["Cu", "1b", 0.5, 0.5, 0], ["Cu", "2g", 0, 0.5, 0.6452], ["In", "1c", 0.5, 0.5, 0.5], ["Ge", "1d", 0, 0, 0.5], ["Ge", "2g", 0, 0.5, 0.8759]]}}, "notes_on_the_results": {"notes": ["No lower state came from starting with parallel or opposed spins."]}, "run_times": {"relaxation_and_ground_state": ["The learned potential PET-MAD, first guess at the structure, which DFT may not use (10 atoms): 13 s on 4 vCPUs (AMD EPYC).", "r²SCAN single point, 8 runs (10 atoms): from 25 s (196 k-points, light settings) to 49 s (486 k-points) on 4 vCPUs (Intel Xeon), summing to 5.1 min.", "r²SCAN single point, 4 runs (20 atoms, spin-polarised, light settings): from 13 s (98 k-points) to 44 s (96 k-points) on 16 vCPUs, summing to 2.3 min.", "r²SCAN relaxation (10 atoms, 196 k-points, 5 steps): 52 s on 4 vCPUs (Intel Xeon).", "r²SCAN single point with band energies (10 atoms, 256 k-points, bands at 126 k-points): 7 s on 16 vCPUs (AMD EPYC).", "Together these used 63 vCPU-minutes."]}}